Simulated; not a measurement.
{"formula": "Cu2MgSiS4", "space_group": "Pmn2_1", "property": "point defect", "of": {"defect": "Co on Mg's site"}, "method": {"name": "r²SCAN supercell at one k-point, searched from several starting structures in PBEsol, corrected for its size, and set against HSE06's band edges", "program": "VASP 6.6.1, with our DFT code for the band edges and the permittivity, and pydefect 0.10.1 for the correction", "known_error": "Twenty-nine levels of Ti to Cu, nearly all in tetrahedral semiconductors, were 0.2 eV from measured ones on average, but both in gaps of over 3.5 eV were 0.8 too high; formation energies were 0.5 eV off for Schottky and Frenkel pairs, nearly all in halides, and a like calculation of neutral oxygen vacancies was 0.8 eV off."}, "notes": ["Charges from +3 to −3 were calculated, in a supercell of 64 atoms whose images lie 11.7 Å apart. There, at one mean-value k-point, away from Γ, VASP relaxed 36 defect structures with PBEsol, and then, with r²SCAN, the best at each charge that the defect held. A relaxation stops, often at its first step in the second functional, once it is predicted to gain under 4 meV more in the first or 8 meV in the second, and that gain is counted. One that runs out of steps may have up to 50 meV left. The size correction (after Kumagai and Oba) uses a static permittivity of 7.8 to 8.3 by axis.", "Where Co has a partly filled d or f shell, its levels are less sure, since r²SCAN misplaces such a shell.", "The remaining notes are on the crystal's structure and ground state.", "r²SCAN puts Cu's and Ag's filled d levels too high, so such a compound's gap is typically 0.6 to 1.1 eV too narrow, and can close."], "caution": "Some of these results are doubtful; see the notes after them.", "structure": {"cell": {"a": 7.543, "b": 6.406, "c": 6.17}, "sites": [["Cu", "4b", 0.2479, 0.1766, 0], ["Mg", "2a", 0, 0.3439, 0.4897], ["Si", "2a", 0, 0.678, 0.9919], ["S", "2a", 0, 0.3587, 0.889], ["S", "2a", 0, 0.6953, 0.3389], ["S", "4b", 0.2284, 0.8379, 0.8691]], "relaxed_in": "r²SCAN", "starting_structure": "a measured one from the Crystallography Open Database"}, "values": {"host_band_gap_eV": 3.06, "stable_charges": [0, -1], "transition_levels": [{"charges": "0/-1", "above_valence_band_eV": 1.91, "below_conduction_band_eV": 1.15}], "formation_energy_with_fermi_level_at_valence_band_top_eV": {"+1": 0.27, "0": 0.03, "-1": 1.94, "-2": 5.52}, "formation_energy_with_fermi_level_in_mid_gap_eV": 0.03, "growth_for_these_energies": {"favours_the_defect": "most", "chemical_potentials_from_elements_at_0_K_eV": {"Co": -0.22, "Mg": -2.5}, "in_equilibrium_with": ["solid Cu₂CoSiS₄ from the Materials Project"]}, "unpaired_electrons": {"0": 3, "-1": 2}, "capture_of_a_carrier": {"charge_before": -1, "captures": "hole", "zero_phonon_line_eV": 1.91, "relaxation_energy_eV": 0.18, "mean_phonon_energy_meV": 34, "huang_rhys_factor": 5.4, "classical_barrier_to_nonradiative_capture_eV": 4.05, "emission_peak_if_radiative_eV": 1.73, "emission_width_at_300_K_eV": 0.25}}, "ground_state": {"method": "r²SCAN", "program": "our DFT code", "energy_above_hull_meV_per_atom": 2, "magnetic_order": "none"}, "notes_on_the_results": {"notes": ["Aligned by the mean electrostatic potential, HSE06's valence-band top lies 0.77 eV below r²SCAN's, and its conduction-band bottom 0.07 eV above r²SCAN's, whose gap is 2.22 eV with the supercell's settings. Unless it is said below, a deep level stays put while those edges move, so its depth changes by that edge's shift.", "No positive state was found to be stable in the gap (though the crossing (+1/0) lies only 0.24 eV inside the valence band).", "At a charge of 0, with three unpaired electrons and 85% of the atoms' spin on one Co, it has 4 S at 2.29 to 2.36 Å, where Mg had 4 S at 2.44 to 2.47 Å. At a charge of −1, with two unpaired electrons and 95% of the atoms' spin on one Co, it has 4 S at 2.29 to 2.36 Å, where Mg had 4 S at 2.44 to 2.47 Å.", "These energies put the crystal 2 meV per atom above its competing phases of other formulas, which is within the functional's error, so it is taken as level with them, which narrows the chemical potentials' range or fixes them.", "At a charge of −1 the defect can capture a hole from the valence-band top, which frees 1.91 eV. The atoms then move, by 1.9 amu^½ Å in mass-weighted distance, and give 0.18 eV to phonons, so the emission peaks at 1.73 eV. Of that relaxation, 0.07 eV is the correction for the cell's size, mostly for the ions' polarisation beyond it. The motion and its forces are only those within the cell. By the forces that set off that motion, the phonons' mean energy is 34 meV, and so the Huang–Rhys factor is 5.4. That makes the band 0.19 eV wide at half its height in the cold, and 0.25 eV at 300 K. The two states' parabolas cross 4.1 eV up, which is the classical barrier to capture without light. Any error in HSE06's gap passes into these energies. Stiff modes rule the phonons' mean energy, so the Huang–Rhys factor is a lower bound. This isn't the light of a transition within Co's own d or f shells, which wasn't calculated. In our tests in GaN, this method's emission peaks were 0.15 to 0.9 eV too low.", "With the Fermi level at the valence-band top, the formation energy is 2.25 eV at a charge of +3 and 9.14 eV at −3. By these runs those charges are never stable, and in a larger cell the defect may not keep them.", "With the Fermi level less than 1.13 eV below the conduction-band bottom its energy is below zero, so it would form until it had pushed the Fermi level back.", "At a charge of +1, where it isn't stable, the last carriers may be the band's own, which only so small a cell holds near the defect. Only the nearest neighbours are listed, so longer bonds may be left out. HSE06 often makes so wide a gap too narrow, by a few tenths of an eV or, in the widest, by over 2 eV, so levels may lie further from one edge or both than is given, and one just inside the true gap may be missed. The edges' error also passes into the formation energies of charged states, and of those with a shallow or localised carrier."]}, "run_times": {"this_property": ["Our DFT code, r²SCAN single point (16 atoms, 36 k-points): 9 s on 4 vCPUs (AMD EPYC).", "Our DFT code, HSE06 single point with band energies (16 atoms, 36 k-points, bands at 3 k-points): 84 s on 16 vCPUs (AMD EPYC).", "Our DFT code, r²SCAN single point with band energies (16 atoms, 64 k-points, bands at 4 k-points): 11 s on 4 vCPUs (AMD EPYC).", "Our DFT code, r²SCAN DFPT Γ-point phonons, permittivity and Born charges with their ground state (16 atoms, 54 k-points, further k-points of its own for the field's response): 63 s on 16 vCPUs (AMD EPYC).", "pydefect, finite-size charge corrections, 38 runs: 2 to 4 s each on 4 vCPUs (AMD EPYC), summing to 1.7 min.", "Its runs, timed or not, include those on the perfect crystal, and any on an element, but not those behind its hull of competing phases."]}}